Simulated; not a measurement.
{"formula": "CuMn3Cl8", "space_group": "C2/m", "property": "relaxed structure and formation energy", "method": {"name": "r²SCAN+U+rVV10 (U = 1.7 eV on Mn)", "program": "dft", "known_error": "On oxides and halides with a U in our tests, it missed measured formation enthalpies by 0.03 eV per atom and volumes by 2% on average. Its competing phases and elements may have used any of our builds. Put on one zero, their energies agreed within 0.13 meV per atom in nine of ten, but about one magnetic run in fifty ended in another state."}, "notes": ["A learned potential took the relaxation's first steps, and DFT finished it. No distortion of lower symmetry was looked for, except any that an order of spins or orbitals brings, so the crystal may be unstable against one.", "The hull is built from a list of measured and predicted phases of these elements, in the same method. Most of those were relaxed by a learned potential and then loosely by DFT, which in a few left the potential's cell as it was.", "The energies of the metals with a U, and of O₂, F₂ and Cl₂, each have a shift that is fitted to measured formation enthalpies.", "A label such as Mn1 counts that element's sites, in the structure's order.", "The formation energy is relative to fcc Cu, Mn's fitted energy and Cl₂'s fitted energy.", "Our list of phases has no other structure of this formula, so none was compared.", "r²SCAN binds monovalent Cu in halides too weakly against divalent Cu and the metal, by 0.3 to 0.5 eV for each Cu atom in our tests against measurement. So it makes the real CuCl, CuBr and CuI unstable, and halides with less Cu too stable.", "Its gap is called direct or indirect in the zone of the magnetic cell, which is twice as large as the crystal's primitive cell and folds its bands.", "r²SCAN+U+rVV10 can choose the wrong magnetic order, or give one to a crystal that really has none."], "caution": "Some of these results are doubtful; see the notes after them.", "values": {"formation_energy_eV_per_atom": -1.386, "energy_above_hull_meV_per_atom": 22, "band_gap_eV": 0.37, "gap_is_direct": false, "least_direct_gap_eV": 0.42, "density_g_per_cm3": 3.19, "volume_Å3_per_atom": 22.17, "magnetic_order": "antiferromagnetic", "kind_of_order_is_decided_in_this_method": true, "net_moment_μB_per_formula_unit": 0.0, "dimensions_of_bonding": 2, "is_polar": false, "nearest_neighbours_Å": {"Cu–Cl": 2.29, "Mn–Cl": 2.5}, "neighbours": {"Cu": "6 Cl (2 at 2.29 and 4 at 2.54 Å) [CuCl₆ octahedron, uneven bonds, angles 87 to 93°]", "Mn1": "6 Cl at 2.53 Å [MnCl₆ octahedron, angles 87 to 93°]", "Mn2": "6 Cl (2 at 2.50, 2 at 2.53 and 2 at 2.59 Å) [MnCl₆ octahedron, angles 84 to 96°]", "Cl1": "1 Cu at 2.29 Å and 2 Mn at 2.59 Å", "Cl2": "3 Mn at 2.53 Å", "Cl3": "2 Mn at 2.50 and 2.53 Å and 1 Cu at 2.54 Å"}, "shortest_distances_of_other_pairs_Å": {"Cu–Mn": 3.62, "Mn–Mn": 3.62}, "lowest_mixture_of_other_formulas": [{"formula": "MnCl2", "space_group": "R-3m", "share_of_atoms": 0.75, "formation_energy_eV_per_atom": -1.635, "structure_is_from": "the Materials Project"}, {"formula": "CuCl2", "space_group": "C2/m", "share_of_atoms": 0.25, "formation_energy_eV_per_atom": -0.73, "structure_is_from": "the Materials Project"}], "energy_above_that_mixture_meV_per_atom": 22}, "structure": {"cell": {"a": 12.458, "b": 7.373, "c": 7.222, "beta": 126.66}, "sites": [["Cu", "2a", 0, 0, 0], ["Mn", "2b", 0, 0.5, 0], ["Mn", "4e", 0.25, 0.25, 0], ["Cl", "4i", 0.2288, 0, 0.2291], ["Cl", "4i", 0.247, 0, 0.7579], ["Cl", "8j", 0.0003, 0.2511, 0.7592]], "relaxed_in": "r²SCAN+U+rVV10 (U = 1.7 eV on Mn)", "before_relaxation": {"source": "a calculated one from the Alexandria database", "space_group": "C2/m", "cell": {"a": 12.44, "b": 7.467, "c": 7.798, "beta": 124.88}, "sites": [["Cu", "2a", 0, 0, 0], ["Mn", "2b", 0, 0.5, 0], ["Mn", "4e", 0.25, 0.25, 0], ["Cl", "4i", 0.228, 0, 0.2055], ["Cl", "4i", 0.2512, 0, 0.7776], ["Cl", "8j", 0.0107, 0.2619, 0.7838]]}}, "notes_on_the_results": {"notes": ["Through its 6 Cl, Cu shares edges with 6 Mn. Through its 6 Cl, each Mn shares edges with 2 Cu and 4 Mn.", "The strongest bonds, judged by their lengths, form layers, and the shortest contact between those is Cl–Cl at 3.62 Å.", "Occupations of the d shells' natural orbitals, out of 1 for each spin, with U = 1.7 eV on Mn: Mn1, majority 1.00 × 4, 0.99 and minority 0.10 × 2, 0.02 × 3; Mn2, majority 1.00 × 5 and minority 0.11, 0.09, 0.03, 0.02 × 2.", "The electrons with a U may settle in several states, and this is the lowest that a search found in this cell.", "The crystal has moments on Cu, which has no U, and in our tests on such compounds the gap in r²SCAN+U+rVV10 was typically a third of HSE06's."]}, "run_times": {"relaxation_and_ground_state": ["The learned potential PET-OMat, first guess at the structure, which DFT may not use (12 atoms): 8 s on 4 vCPUs (Intel Xeon).", "r²SCAN+U+rVV10 single point, 2 runs (12 atoms, spin-polarised): 9 s (36 k-points) and 20 s (192 k-points) on 16 vCPUs (AMD EPYC).", "r²SCAN+U+rVV10 single point (12 atoms, 36 k-points, spin-polarised): 29 s on 4 vCPUs (Intel Xeon Platinum 8259CL).", "r²SCAN+U+rVV10 search for the lowest filling of the orbitals, 2 runs (spin-polarised, light settings): 65 s (24 atoms, 4 k-points) and 1.8 min (12 atoms, 2×2×2 k-mesh) on 4 vCPUs (Intel Xeon).", "r²SCAN+U+rVV10 relaxation, 5 runs (12 atoms, spin-polarised): from 10 s (144 k-points, 2 steps) to 50 s (144 k-points, 8 steps) on 16 vCPUs (AMD EPYC), summing to 98 s.", "r²SCAN+U+rVV10 single point, 30 runs (spin-polarised, light settings): from 4 s (12 atoms, 4×4×4 k-mesh) to 40 s (24 atoms, 32 k-points) on 16 vCPUs, summing to 6.3 min.", "r²SCAN+U+rVV10 relaxation (24 atoms, 72 k-points, spin-polarised, 4 steps): 31 s on 16 vCPUs (Intel Xeon).", "r²SCAN+U+rVV10 single point with band energies, 2 runs (24 atoms, 72 k-points, spin-polarised): 25 s (bands at 73 k-points) and 37 s (bands at 10 k-points) on 16 vCPUs.", "Together these used 2.9 vCPU-hours."]}}